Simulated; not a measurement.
{"title": "On α-AlF₃(01-12) with one added AlF₃ unit, one Al atom takes 3 NH₂ in exchange for the surface's halide", "sort": "ligand exchange", "process": "A model of a step in thermal atomic layer etching. Materials and reagents are varied systematically, so this pair needn't be a known or workable etch.", "surface": "α-AlF₃(01-12) with one added AlF₃ unit. The reacting atom is the added Al. It starts with 5 F as neighbours, of which 1 F is terminal.", "notation": "Each energy is that of its equation's right side less the left, so it's negative where energy is released. What isn't in square brackets is a gas.", "series": [{"series": "On fluorides and fluorinated surfaces, a metal atom takes 3 NH₂ in exchange for the surface's halide", "what_changes": "the surface", "here": "α-AlF₃(01-12) with one added AlF₃ unit"}, {"series": "On surfaces of AlF₃, a metal atom takes 3 NH₂ in exchange for the surface's halide", "what_changes": "the face or the site", "here": "α-AlF₃(01-12) with one added AlF₃ unit"}, {"series": "On α-AlF₃(01-12) with one added AlF₃ unit, one Al atom takes 3 of an anionic ligand in exchange for the surface's halide", "what_changes": "the ligand", "here": "NH₂"}, {"series": "On α-AlF₃(01-12) with one added AlF₃ unit, one Al atom takes one NH₂ after another", "what_changes": "their number", "here": 3}, {"series": "On fluorides and fluorinated surfaces, a metal atom takes as many NH₂ as its valence", "what_changes": "the surface", "here": "α-AlF₃(01-12) with one added AlF₃ unit"}], "method": {"slab": "The slab was cut from the crystal, at r²SCAN+rVV10's lattice, as a stoichiometric and nonpolar one whose ending the learned potential PET-MAD chose. Both its sides were relaxed in r²SCAN+rVV10 before its lowest atoms were held. One formula unit was then put on top, in the lowest place that the potential found, as a model of a rough surface. For this record DFT relaxed all but the 56 held atoms of the slab's 196 (Al₄₉F₁₄₇), in a periodic cell of 13.87 by 13.87 Å at 88° (1.92 nm²) that is 32.5 Å high.", "dft": "Plane-wave PAW DFT in our DFT code, with a cutoff of 570 eV (around which the plane waves fade out), the Γ point alone, Gaussian smearing of 0.02 eV and a dipole correction. Each gas is one molecule in a box, at the same cutoff. Structures were converged on r²SCAN+rVV10's own forces, to 0.03 eV/Å unless a doubt says otherwise, by our optimiser, in which a learned potential only chooses the next point. Each energy is then a single point with a search for lower electronic states, magnetic ones included. The values in HSE06-D3(BJ), rev-vdW-DF2, RPBE and ωB97M-V are such single points on r²SCAN+rVV10's structures, and not those methods' own minima or saddles. RPBE has no dispersion term, so can put a state that dispersion binds, as it does a large adsorbed molecule, far too high.", "search": "Each changed surface was searched with the potential PET-MAD-S 1.6, learned from r²SCAN without spin, with D3(BJ) added, in 432 to 480 relaxations from random starts, short hot dynamics, ligands placed anew and hops of anions. Only forms in which every ligand is whole and bonded to the reacting atom, and no other metal atom has moved by over 1.6 Å, were counted. Those counts include a deeper search, from new starts and with more moves of anions, for the surface with 2 NH₂ on its Al atom and 2 F fewer, the surface with 3 NH₂ on its Al atom and 3 F fewer and the surface without its Al atom and 3 F. The vacancy was also searched without the limit on moves, which gained 0.1 eV at most. More starts were then made from these states' forms and their relatives' (with other ligands, or more or fewer, on this slab or a like one), and most were first relaxed and ranked with a second learned potential. Such a start led DFT to the given form of [the surface with 2 NH₂ on its Al atom and 2 F fewer] and [the surface with 3 NH₂ on its Al atom and 3 F fewer]. This record's counts and times leave out that ranking, and the starts that weren't kept. Molecules' shapes and spins were searched with the learned potential OrbMol-v2. DFT relaxed the lowest one or few of each, and its own lowest is given. A lower form may exist.", "crystal": "The bulk crystal is AlF₃ in the space group R-3c, relaxed in r²SCAN+rVV10, with a 5×5×5 mesh of k-points."}, "known_errors": ["This sort missed our check against the temperatures at which chlorosilanes and TiCl₄ begin to etch fluoride powders, which tests only an order. Over 17 cases, the energy of an atom's whole removal from one flat face in r²SCAN+rVV10 put 28 of 38 like pairs (74%) in the measured order, where the mark was 75% and chance gives 50%. Those cases rest on seven slabs, and no other ligand or sort of surface was tested.", "A search with twice the effort and another seed led DFT to a form of one of the changed surfaces over 0.1 eV lower in 11 of 46 repeated cases (by up to 1.33 eV). Those repeats were made without any deeper search. On halides, slabs with 1.5 to 2.1 times the atoms changed 12 cases' energies by 0.076 eV on average (2.1% of their mean size), and by at most 0.22. VASP, on the same structures and where it found the same total moments, changed 26 cases' energies by 0.035 eV on average (1.3% of their mean size), and by at most 0.18. A finer k-mesh changed 24 cases' energies by 0.007 eV on average (0.2% of their mean size), and by at most 0.08.", "With two or more ligands on the atom, one search alone can miss a far lower form. ", "Molecules and crystals passed our check of the changes between like cases, against measured or tabulated enthalpies, which include the vibrations that these energies lack. r²SCAN+rVV10's mean errors, with their shares of the enthalpies' mean size, were 0.17 eV (5%) for 19 sublimations of halides, 0.10 eV (9%) for 13 gaseous dimers and adducts, 0.31 eV (33%) for 9 gas reactions that each exchange two to four F for Cl (half of it from InF₃ alone) and 0.33 eV (35%) for 4 reactions that form gaseous acetylacetonates. In the first two groups its values mostly lie above the enthalpies. On r²SCAN+rVV10's structures the four shares were 4, 8, 50 and 52% in HSE06-D3(BJ); 11, 10, 39 and 46% in rev-vdW-DF2; 43, 42, 41 and 53% in RPBE; 4, 5, 35 and 24% in ωB97M-V.", "Energies are electronic ones, extrapolated to no smearing, with no zero-point, thermal or entropy terms and no spin–orbit coupling. They hold for this slab and coverage, and the slab's size wasn't varied for this case.", "These are differences between minima. No barrier was calculated, nor any decomposition of the ligands, and each gas is the one written molecule, though some would condense or form larger ones."], "values": [{"quantity": "energy to take up the last ligand from its acid", "definition": "[the surface with 2 NH₂ on its Al atom and 2 F fewer] + NH₃ → [the surface with 3 NH₂ on its Al atom and 3 F fewer] + HF", "eV": {"r²SCAN+rVV10": 0.64, "HSE06-D3(BJ)": 0.5, "rev-vdW-DF2": 0.55, "RPBE": 0.67, "ωB97M-V": 0.57}, "agreement": "The 4 methods with dispersion agree on the sign, and span 0.14 eV, or 22% of r²SCAN+rVV10's value. RPBE, without dispersion, has the same sign as r²SCAN+rVV10."}, {"quantity": "energy for the atom to leave with its ligands", "definition": "[the surface with 3 NH₂ on its Al atom and 3 F fewer] → [the surface without its Al atom and 3 F] + Al(NH₂)₃", "eV": {"r²SCAN+rVV10": 5.21, "HSE06-D3(BJ)": 5.06, "rev-vdW-DF2": 4.69, "RPBE": 3.31, "ωB97M-V": 5.08}, "agreement": "The 4 methods with dispersion agree on the sign, and span 0.52 eV, or 10% of r²SCAN+rVV10's value. RPBE, without dispersion, has the same sign as r²SCAN+rVV10."}, {"quantity": "energy for the atom to leave as its plain halide", "definition": "[the starting surface] → [the surface without its Al atom and 3 F] + AlF₃", "eV": {"r²SCAN+rVV10": 3.51, "HSE06-D3(BJ)": 3.19, "rev-vdW-DF2": 2.85, "RPBE": 1.82, "ωB97M-V": 3.32}, "agreement": "The 4 methods with dispersion agree on the sign, and span 0.66 eV, or 19% of r²SCAN+rVV10's value. RPBE, without dispersion, has the same sign as r²SCAN+rVV10."}, {"quantity": "energy of the whole removal from this site", "definition": "[the starting surface] + 3 NH₃ → [the surface without its Al atom and 3 F] + Al(NH₂)₃ + 3 HF", "eV": {"r²SCAN+rVV10": 6.57, "HSE06-D3(BJ)": 6.05, "rev-vdW-DF2": 5.8, "RPBE": 4.83, "ωB97M-V": 6.25}, "agreement": "The 4 methods with dispersion agree on the sign, and span 0.77 eV, or 12% of r²SCAN+rVV10's value. RPBE, without dispersion, has the same sign as r²SCAN+rVV10."}, {"quantity": "energy of the whole removal from the bulk crystal", "definition": "[one Al atom's share of the bulk crystal] + 3 NH₃ → Al(NH₂)₃ + 3 HF", "eV": {"r²SCAN+rVV10": 6.49, "HSE06-D3(BJ)": 6.0, "rev-vdW-DF2": 5.78, "RPBE": 4.82, "ωB97M-V": 6.19}, "agreement": "The 4 methods with dispersion agree on the sign, and span 0.71 eV, or 11% of r²SCAN+rVV10's value. RPBE, without dispersion, has the same sign as r²SCAN+rVV10."}], "notes": ["With 2 NH₂, the Al atom has moved 3.4 Å from its site.", "With 3 NH₂, the Al atom has moved 3.5 Å from its site."], "states": {"about": "All of these are r²SCAN+rVV10's, unless a key names another method. An atom's number is its place in the cell, and a bonded neighbour is any atom within about 1.3 times the sum of the covalent radii. A slab's gap and edges are those of the whole thin slab at its k-points, surface states and underside included, so they aren't the material's own. Where a molecule has no bound empty level, its LUMO is a state of its box. The dipole is the whole cell's, and is positive where its positive end is on top. Numbers differ from state to state. Positions are those of the reacting atom, its ligands and their bonded neighbours, or of the atoms around a vacancy, with the vacuum along +z.", "each": [{"state": "the starting surface", "formula": "Al₄₉F₁₄₇", "bonded_neighbours_Å": {"Al193": "F195 1.63, F181 1.83, F196 1.84, F194 1.84, F183 1.85"}, "bonds_that_tie_it_to_the_surface_Å": {"Al193": [1.83, 1.84, 1.84, 1.85]}, "bader_charges_e": {"Al193": 2.64}, "gap_eV": {"r²SCAN+rVV10": 6.67, "HSE06-D3(BJ)": 8.11}, "band_edges_from_the_vacuum_eV": {"r²SCAN+rVV10": {"highest_filled": -9.94, "lowest_empty": -3.27}, "HSE06-D3(BJ)": {"highest_filled": -11.13, "lowest_empty": -3.02}}, "dipole_e_Å": 0.18, "positions_Å": "F181 3.50 0.83 16.38; F183 1.04 3.36 16.57; Al193 2.30 2.06 16.99; F194 1.07 0.82 16.41; F195 2.34 2.02 18.61; F196 3.59 3.25 16.41"}, {"state": "the surface with 2 NH₂ on its Al atom and 2 F fewer", "formula": "Al₄₉N₂H₄F₁₄₅", "other_starts_relaxed_by_dft_lie_higher_by_eV": [0.12, 0.17, 0.21, 0.21], "bonded_neighbours_Å": {"Al193": "F194 1.65, F178 1.88, F183 1.93, N195 1.98, N198 2.00"}, "bonds_that_tie_it_to_the_surface_Å": {"Al193": [1.88, 1.93]}, "ligands'_bonds_to_metal_atoms_Å": ["NH₂: N195–Al47 1.94, N195–Al193 1.98", "NH₂: N198–Al18 1.93, N198–Al193 2.00"], "rise_from_its_starting_place_Å": 0.03, "bader_charges_e": {"Al193": 2.59, "N195": -1.6, "N198": -1.55, "sum over the ligands": -1.56}, "gap_eV": {"r²SCAN+rVV10": 6.4, "HSE06-D3(BJ)": 7.51}, "dipole_e_Å": 0.66}, {"state": "the surface with 3 NH₂ on its Al atom and 3 F fewer", "formula": "Al₄₉N₃H₆F₁₄₄", "other_starts_relaxed_by_dft_lie_higher_by_eV": [0.13, 0.2, 0.26, 0.35], "bonded_neighbours_Å": {"Al192": "F183 1.66, F193 1.96, N197 2.00, N200 2.01, N194 2.01"}, "bonds_that_tie_it_to_the_surface_Å": {"Al192": [1.96]}, "ligands'_bonds_to_metal_atoms_Å": ["NH₂: N194–Al42 1.94, N194–Al192 2.01", "NH₂: N197–Al35 1.92, N197–Al192 2.00", "NH₂: N200–Al48 1.92, N200–Al192 2.01"], "rise_from_its_starting_place_Å": 0.08, "bader_charges_e": {"Al192": 2.57, "N194": -1.59, "N197": -1.56, "N200": -1.55, "sum over the ligands": -2.35}, "gap_eV": {"r²SCAN+rVV10": 6.24, "HSE06-D3(BJ)": 7.29}, "band_edges_from_the_vacuum_eV": {"r²SCAN+rVV10": {"highest_filled": -8.89, "lowest_empty": -2.65}, "HSE06-D3(BJ)": {"highest_filled": -9.7, "lowest_empty": -2.41}}, "dipole_e_Å": 0.89, "positions_Å": "Al35 3.84 0.38 14.83; Al42 3.74 -3.10 14.70; Al48 0.33 -3.09 14.86; F183 2.11 -1.28 18.72; Al192 2.27 -1.41 17.06; F193 0.99 -0.10 16.35; N194 3.62 -2.82 16.62; H195 4.53 -2.58 17.00; H196 3.39 -3.70 17.08; N197 3.49 0.13 16.70; H198 4.35 0.00 17.23; H199 3.04 0.92 17.16; N200 0.70 -2.61 16.68; H201 -0.06 -2.13 17.15; H202 0.85 -3.45 17.23"}, {"state": "NH₃", "formula": "NH₃", "bonded_neighbours_Å": {"H1": "N2 1.01"}, "bader_charges_e": {"H1": 0.35, "N2": -1.05}}, {"state": "HF", "formula": "HF", "bonded_neighbours_Å": {"H1": "F2 0.92"}, "bader_charges_e": {"H1": 0.72, "F2": -0.72}}, {"state": "the surface without its Al atom and 3 F", "formula": "Al₄₈F₁₄₄", "bonded_neighbours_Å": {"F180": "Al35 1.66", "F192": "Al45 1.66", "Al45": "F192 1.66, F173 1.84, F169 1.84, F182 1.85, F174 1.86, F168 1.90", "Al34": "F150 1.73, F173 1.76, F149 1.76, F148 1.76, F152 1.76", "Al47": "F146 1.73, F65 1.75, F169 1.76, F145 1.76, F175 1.76", "F182": "Al16 1.76, Al45 1.85", "Al16": "F101 1.73, F102 1.75, F100 1.76, F182 1.76, F103 1.76"}, "gap_eV": {"r²SCAN+rVV10": 6.76, "HSE06-D3(BJ)": 8.2}, "dipole_e_Å": 0.0, "positions_Å": "Al16 -2.95 3.88 14.53; Al34 3.98 3.88 14.53; Al45 0.55 3.86 14.92; Al47 0.38 0.41 14.53; F180 3.59 0.81 16.50; F182 -1.21 4.09 14.41; F192 0.24 4.27 16.49"}, {"state": "Al(NH₂)₃", "formula": "AlN₃H₆", "bonded_neighbours_Å": {"Al1": "N8 1.77, N5 1.77, N2 1.77"}, "bader_charges_e": {"Al1": 2.5, "N2": -1.58, "N5": -1.58, "N8": -1.58}, "homo_lumo_gap_eV": {"r²SCAN+rVV10": 5.11, "HSE06-D3(BJ)": 5.6}, "positions_Å": "Al1 8.50 8.30 7.97; N2 6.98 7.40 7.87; H3 6.89 6.45 7.57; H4 6.08 7.77 8.12; N5 8.52 9.93 8.66; H6 9.32 10.55 8.69; H7 7.73 10.39 9.09; N8 10.00 7.58 7.38; H9 10.07 6.69 6.90; H10 10.92 7.98 7.46"}, {"state": "AlF₃", "formula": "AlF₃", "bonded_neighbours_Å": {"Al1": "F4 1.63, F3 1.63, F2 1.63"}, "bader_charges_e": {"Al1": 2.6, "F4": -0.87}}]}, "run_times": ["r²SCAN+rVV10 relaxation in our DFT code, with the learned potential PET-MAD choosing the steps, 13 runs (192 to 202 atoms): 65 to 234 s each on 16 vCPUs (AMD EPYC, AMD EPYC 9755, Intel Xeon).", "r²SCAN+rVV10 single point in our DFT code, with a search for lower electronic states, 13 runs (192 to 202 atoms): 101 to 405 s each on 16 vCPUs (AMD EPYC, AMD EPYC 9755, Intel Xeon).", "search for low forms with the learned potential PET-MAD and D3(BJ), 9 runs (192 to 202 atoms): 2,200 to 7,269 s each on 16 vCPUs (AMD EPYC, Intel Xeon).", "search for low forms with the learned potential PET-MAD and D3(BJ) (196 atoms): 4,768 s on 32 vCPUs (AMD EPYC).", "rev-vdW-DF2 single point in our DFT code, with a search for lower electronic states, 5 runs (192 to 202 atoms): 75 to 181 s each on 16 vCPUs (AMD EPYC, AMD EPYC 9755).", "RPBE single point in our DFT code, with a search for lower electronic states, 5 runs (192 to 202 atoms): 63 to 136 s each on 16 vCPUs (AMD EPYC, AMD EPYC 9755, Intel Xeon).", "HSE06-D3(BJ) single point in our DFT code, with a search for lower electronic states (196 atoms): 17 s on one H200.", "ωB97M-V single point in our DFT code, with a search for lower electronic states (196 atoms): 52 s on one H200.", "HSE06-D3(BJ) single point in our DFT code, with a search for lower electronic states, 2 runs (200 to 202 atoms): 21 s each on one H100.", "ωB97M-V single point in our DFT code, with a search for lower electronic states, 2 runs (200 to 202 atoms): 51 s each on one H100.", "search for a molecule's low forms with the learned potential OrbMol-v2, 4 runs (2 to 10 atoms): 16 to 28 s each on 8 vCPUs (AMD EPYC, Intel Xeon).", "r²SCAN+rVV10 relaxation of a molecule in our DFT code, with the learned potential OrbMol-v2 choosing the steps, 4 runs (2 to 10 atoms): 12 to 25 s each on 16 vCPUs (AMD EPYC, Intel Xeon).", "r²SCAN+rVV10 single point of a molecule in our DFT code, with a search for lower electronic states, 4 runs (2 to 10 atoms): 29 to 81 s each on 8 vCPUs (AMD EPYC, Intel Xeon).", "rev-vdW-DF2 single point of a molecule in our DFT code, with a search for lower electronic states, 4 runs (2 to 10 atoms): 18 to 50 s each on 8 vCPUs (AMD EPYC, Intel Xeon).", "RPBE single point of a molecule in our DFT code, with a search for lower electronic states, 4 runs (2 to 10 atoms): 9 to 52 s each on 8 vCPUs (AMD EPYC, Intel Xeon).", "HSE06-D3(BJ) single point of a molecule in our DFT code, with a search for lower electronic states, 4 runs (2 to 10 atoms): 19 to 68 s each on 8 vCPUs (AMD EPYC, Intel Xeon).", "ωB97M-V single point of a molecule in our DFT code, with a search for lower electronic states, 3 runs (2 to 4 atoms): 63 to 191 s each on 8 vCPUs (AMD EPYC, Intel Xeon).", "HSE06-D3(BJ) single point in our DFT code, with a search for lower electronic states, 2 runs (192 atoms): 418 to 428 s each on 16 vCPUs (AMD EPYC).", "ωB97M-V single point in our DFT code, with a search for lower electronic states, 2 runs (192 atoms): 1,727 to 2,219 s each on 16 vCPUs (AMD EPYC).", "a run of our DFT code that needed more memory (10 atoms): 251 s on 8 vCPUs (Intel Xeon).", "ωB97M-V single point of a molecule in our DFT code, with a search for lower electronic states (10 atoms): 166 s on 16 vCPUs (Intel Xeon).", "r²SCAN+rVV10 single point of the bulk crystal in our DFT code, with a search for lower electronic states (8 atoms): 4 s on 16 vCPUs (AMD EPYC).", "rev-vdW-DF2 single point of the bulk crystal in our DFT code, with a search for lower electronic states (8 atoms): 4 s on 16 vCPUs (AMD EPYC).", "RPBE single point of the bulk crystal in our DFT code, with a search for lower electronic states (8 atoms): 3 s on 16 vCPUs (AMD EPYC).", "HSE06-D3(BJ) single point of the bulk crystal in our DFT code, with a search for lower electronic states (8 atoms): 42 s on 16 vCPUs (AMD EPYC).", "ωB97M-V single point of the bulk crystal in our DFT code, with a search for lower electronic states (8 atoms): 23 s on one H200."]}